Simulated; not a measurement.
{"formula": "CaAl4S7", "space_group": "Pmn2_1", "property": "effective masses", "method": {"name": "r²SCAN without spin–orbit coupling or phonons, as the bare bands' conductivity masses, averaged over each edge's carriers at 300 K", "program": "The DFT code and BoltzTraP2 26.3.1", "known_error": "In our tests against HSE06 with spin–orbit coupling, r²SCAN's mean masses were 8% off for the electrons of 12 semiconductors and 13% off for the holes of nine, which were mostly too light."}, "notes": ["A carrier's mass is the harmonic mean over directions.", "The distance to the next band is the least at one k-point, among the states within 0.1 eV of the edge.", "Coordinates of k are in the reciprocal axes of the conventional cell.", "The remaining notes are on the crystal's structure and ground state.", "The gap in r²SCAN is typically 20 to 30% too narrow, by our tests."], "structure": {"cell": {"a": 15.14, "b": 6.279, "c": 5.874}, "sites": [["Ca", "2a", 0, 0.0213, 0], ["Al", "4b", 0.1206, 0.659, 0.4579], ["Al", "4b", 0.2449, 0.179, 0.4716], ["S", "2a", 0, 0.8483, 0.5537], ["S", "4b", 0.1178, 0.3222, 0.5707], ["S", "4b", 0.1234, 0.6956, 0.0761], ["S", "4b", 0.2466, 0.8288, 0.5811]], "relaxed_in": "r²SCAN", "starting_structure": "a calculated one from the Alexandria database"}, "values": {"electron_mass_mₑ": 0.82, "electron_masses_by_direction_mₑ": {"along a": 0.52, "along c": 1.0, "along b": 1.3}, "electron_density_of_states_mass_mₑ": 0.9, "effective_density_of_conduction_states_at_300_K_per_cm3": 2.2e+19, "conduction_bottom_at": "Γ", "distance_to_the_next_conduction_band_eV": 0.06, "hole_mass_mₑ": 2.9, "hole_masses_by_direction_mₑ": {"along c": 1.6, "along a": 4.7, "along b": 5.0}, "hole_density_of_states_mass_mₑ": 4.6, "effective_density_of_valence_states_at_300_K_per_cm3": 2.5e+20, "valence_top_at": "near k = (0, 0, 0.4)", "distance_to_the_next_valence_band_eV": 0.0}, "ground_state": {"method": "r²SCAN", "program": "dft", "energy_above_hull_meV_per_atom": 67, "magnetic_order": "none"}, "notes_on_the_results": {"notes": ["The remaining notes are on the crystal's structure and ground state.", "Another structure of this formula, one built by analogy with a form of BaAl₄S₇, in space group Pmn2_1 too but with its atoms arranged differently, lies 15 meV per atom below the crystal."]}, "run_times": {"this_property": ["r²SCAN single point with band energies, 6 runs (24 atoms, 18 k-points): from 14 s (bands at 27 k-points) to 1.7 min (bands at 320 k-points) on 16 vCPUs, summing to 5.2 min.", "r²SCAN single point with band energies (24 atoms, 18 k-points, bands at 1 k-point): 21 s on 4 vCPUs (Intel Xeon).", "BoltzTraP2, band interpolation and Boltzmann transport (24 atoms, 11 bands, 457 irreducible k-points): 9 s on 4 vCPUs (Intel Xeon).", "Together these used 85 vCPU-minutes."]}}